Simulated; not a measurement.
{"formula": "AgCdInSe3", "space_group": "Cm", "property": "point defect", "of": {"defect": "Se vacancy", "site": ["Se", "2a", 0.4988, 0, 0.2459]}, "method": {"name": "r²SCAN+rVV10 supercell at one k-point, searched from several starting structures in PBEsol, corrected for its size, and set against HSE06's band edges", "program": "VASP 6.6.1, with our DFT code for the band edges and the permittivity, and pydefect 0.10.1 for the correction", "known_error": "Seven anion vacancies' levels were 0.6 eV from measured ones on average; formation energies were 0.5 eV off for Schottky and Frenkel pairs, nearly all in halides, and a like calculation of neutral oxygen vacancies was 0.8 eV off."}, "notes": ["Only the nearest neighbours are listed, so longer bonds may be left out.", "The remaining notes are on the crystal's structure and ground state.", "r²SCAN+rVV10 puts Cu's and Ag's filled d levels too high, so such a compound's gap is typically 0.6 to 1.1 eV too narrow, and can close."], "caution": "Some of these results are doubtful; see the notes after them.", "values": {"host_band_gap_eV": 0.74, "stable_charges": [0], "transition_levels": [], "formation_energy_with_fermi_level_at_valence_band_top_eV": {"+2": 1.55, "0": 1.46, "-1": 2.53, "-2": 3.88}, "formation_energy_with_fermi_level_in_mid_gap_eV": 1.46, "growth_for_these_energies": {"favours_the_defect": "most", "chemical_potentials_from_elements_at_0_K_eV": {"Se": -0.45}, "in_equilibrium_with": ["the phases into which the crystal would decompose, in its place", "elemental Ag", "solid CdSe from the Materials Project", "solid AgInSe₂ from the Materials Project", "solid CdIn₂Se₄ from the Materials Project"]}, "opposite_growth": {"chemical_potentials_from_elements_at_0_K_eV": {"Se": -0.03}, "in_equilibrium_with": ["the phases into which the crystal would decompose, in its place", "solid CdSe from the Materials Project", "solid AgInSe₂ from the Materials Project", "solid CdIn₂Se₄ from the Materials Project", "solid AgSe₂ (structure by analogy)"], "adds_to_formation_energy_eV": 0.42}}, "structure": {"cell": {"a": 14.222, "b": 4.262, "c": 6.125, "beta": 115.62}, "sites": [["Ag", "2a", 0, 0, 0], ["Cd", "2a", 0.3344, 0, 0.3319], ["In", "2a", 0.6626, 0, 0.6458], ["Se", "2a", 0.1652, 0, 0.9042], ["Se", "2a", 0.4988, 0, 0.2459], ["Se", "2a", 0.831, 0, 0.5826]], "relaxed_in": "r²SCAN+rVV10", "starting_structure": "a calculated one, made by putting other elements into a structure from the Materials Project or the Crystallography Open Database and relaxing it with the learned potential PET-OMat"}, "ground_state": {"method": "r²SCAN+rVV10", "program": "our DFT code", "energy_above_hull_meV_per_atom": 14, "magnetic_order": "none"}, "notes_on_the_results": {"notes": ["Charges from +2 to −2 were calculated, in a supercell of 48 atoms whose images lie 10.5 Å apart. There, at one mean-value k-point, away from Γ, VASP relaxed 15 defect structures with PBEsol, and then, with r²SCAN+rVV10, the best at each charge that the defect held. A relaxation stops, often at its first step in the second functional, once it is predicted to gain under 4 meV more in the first or 8 meV in the second, and that gain is counted. One that runs out of steps may have up to 50 meV left. The size correction (after Kumagai and Oba) uses a static permittivity of 10.0 to 11.1 by axis, from our DFT code's perturbation theory with r²SCAN. That functional gives this crystal a direct gap of only 0.22 eV, so the permittivity is a rough one, from a coarse k-mesh that avoids the points of high symmetry. Of three sites it is on the one that is lowest at a charge of +2, by 0.19 and 0.40 eV in PBEsol. Its other charges were started only there, and on another site its levels may differ.", "Aligned by the mean electrostatic potential, HSE06's valence-band top lies 0.35 eV below r²SCAN+rVV10's, and its conduction-band bottom 0.23 eV above r²SCAN+rVV10's, whose gap is 0.16 eV with the supercell's settings. Unless it is said below, a deep level stays put while those edges move, so its depth changes by that edge's shift.", "The defect is neutral at every Fermi level, with no level in the gap. No positive state was found to be stable in the gap (though the crossing (+2/0) lies only 0.05 eV inside the valence band). No negative state was found to be stable in the gap (though the crossing (0/−1) lies only 0.34 eV inside the conduction band).", "At a charge of 0, one Ag atom nearby moves 1.0 Å towards the site, and then has 3 Se at 2.75 to 3.00 Å, 1 Ag at 2.82 Å, 1 In at 2.90 Å and 1 Cd at 3.05 Å, while one other Ag atom moves 0.9 Å towards the site.", "At a charge of +2 it or the atoms near it can rearrange, but the best such structure that was found misses being stable by 0.10 eV where it comes nearest: its nearest In (at first 2.55 Å away) moves about 0.8 Å outwards, its 2 nearest Ag (at first 2.61 Å away) move about 0.65 Å outwards, and its nearest Cd (at first 2.61 Å away) moves about 0.7 Å outwards.", "These energies put the crystal 14 meV per atom above its competing phases of other formulas, which is within the functional's error, so it is taken as level with them, which narrows the chemical potentials' range or fixes them."]}, "run_times": {"this_property": ["Our DFT code, r²SCAN single point, 2 runs (6 atoms): 9 s (60 k-points) and 12 s (243 k-points) on 4 vCPUs.", "Our DFT code, r²SCAN single point with band energies, 4 runs (6 atoms, 135 k-points): from 10 s (bands at 5 k-points) to 32 s (bands at 205 k-points) on 4 vCPUs, summing to 80 s.", "Our DFT code, HSE06 single point with band energies, 2 runs (6 atoms, 135 k-points): 2.5 min (bands at 1 k-point) and 3.6 min (bands at 5 k-points) on 16 vCPUs (AMD EPYC).", "Our DFT code, HSE06 single point (6 atoms, 135 k-points): 2.6 min on 16 vCPUs (AMD EPYC).", "Our DFT code, r²SCAN DFPT permittivity and Born charges with their ground state (6 atoms, 48 k-points): 3.6 min on 4 vCPUs (AMD EPYC).", "Our DFT code, r²SCAN DFPT Γ-point phonons with their ground state (6 atoms, 48 k-points): 4.3 min on 16 vCPUs (AMD EPYC).", "pydefect, finite-size charge corrections, 19 runs: 2 to 3 s each on 4 vCPUs, summing to 39 s.", "Its runs, timed or not, include those on the perfect crystal, and any on an element, but not those behind its hull of competing phases."]}}